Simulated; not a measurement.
{"formula": "La8CoRhPd2", "space_group": "P2/m", "property": "Bader charges", "method": {"name": "r²SCAN, with Bader's analysis of the density", "program": "our DFT code", "known_error": "In our tests on over 100 crystals, our DFT code's and VASP's mean charges of an element differed by 0.01 e in the median, and by about 0.3 e at most, in perchlorates, where our DFT code's match a calculation with all the electrons."}, "notes": ["Sites are numbered by element in the order of the structure's list, and are given only where an element's atoms differ by 0.05 e or more.", "A Bader charge is not an oxidation state: in a salt it's usually smaller, and in an alloy it also counts how the atoms share the space.", "Our own script averages the atoms' charges, and gives any maximum of the density on a bond between two like atoms of a non-metal or metalloid to those atoms.", "Electrons between the atoms, as in an electride, count as an atom's unless the density has a maximum there.", "The remaining notes are on the crystal's structure and ground state.", "r²SCAN puts the magnetic metals Cr, Fe and Co too low in energy beside many of their compounds, so one that has been made can seem unstable, most of all where that element is among its competing phases."], "values": {"mean_charges_e": {"La": 1.0, "Co": -1.88, "Rh": -2.13, "Pd": -2.0}, "charges_of_unlike_sites_e": {"La1": 0.95, "La2": 1.04, "La3": 1.01}, "mean_basin_volumes_Å3": {"La": 29.8, "Co": 28.4, "Rh": 35.6, "Pd": 37.8}}, "structure": {"cell": {"a": 6.119, "b": 8.833, "c": 7.024, "beta": 95.21}, "sites": [["La", "2m", 0.3962, 0, 0.2385], ["La", "2n", 0.4065, 0.5, 0.2406], ["La", "4o", 0.1045, 0.2403, 0.7721], ["Co", "1a", 0, 0, 0], ["Rh", "1b", 0, 0.5, 0], ["Pd", "2l", 0.5, 0.2505, 0.5]], "relaxed_in": "r²SCAN", "starting_structure": "a calculated one from the Alexandria database"}, "ground_state": {"method": "r²SCAN", "program": "our DFT code", "energy_above_hull_meV_per_atom": 88, "magnetic_order": "none"}, "run_times": {"this_property": ["Our DFT code, r²SCAN single point with Bader charges (12 atoms, 224 k-points): 30 s on 16 vCPUs (AMD EPYC)."]}}